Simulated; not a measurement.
{"formula": "Ba3CaGe2O8", "space_group": "P-3m1", "property": "refractive index and optical absorption", "method": {"name": "r²SCAN by independent particles, moved to HSE06's gap, without excitons, local fields, phonons or spin–orbit coupling", "program": "dft", "known_error": "In our tests on 54 crystals with direct gaps over 1.2 eV, it missed the refractive index measured below the gap by 3% on average, while Abbe numbers were about a quarter too high, and absorption near the edge was often only half the measured."}, "notes": ["The remaining notes are on the crystal's structure and ground state.", "The gap in r²SCAN is typically 20 to 30% too narrow, by our tests."], "structure": {"cell": {"a": 5.895, "c": 7.492}, "sites": [["Ba", "1a", 0, 0, 0], ["Ba", "2d", "1/3", "2/3", 0.3403], ["Ca", "1b", 0, 0, 0.5], ["Ge", "2d", "1/3", "2/3", 0.7861], ["O", "2d", "1/3", "2/3", 0.0158], ["O", "6i", 0.1744, 0.8256, 0.692]], "relaxed_in": "r²SCAN", "starting_structure": "a calculated one from the Alexandria database"}, "values": {"refractive_index_at_long_wavelengths": 1.81, "electronic_permittivity": 3.29, "refractive_index_at_589_nm": 1.84, "refractive_index_at_589_nm_by_polarisation": {"across c": 1.82, "along c": 1.88}, "birefringence_at_long_wavelengths": 0.059, "birefringence_at_589_nm": 0.062, "abbe_number": 47, "onset_of_direct_absorption_at_1_per_μm_eV": 6.09, "onset_above_band_gap_eV": 0.1, "onset_of_direct_absorption_at_10_per_μm_eV": 6.77, "direct_absorption_at_589_nm_per_μm": 0, "efficiency_of_an_ideal_solar_cell_0.5_μm_thick_by_direct_absorption_percent": 0.0}, "ground_state": {"method": "r²SCAN", "program": "dft", "energy_above_hull_meV_per_atom": 0, "magnetic_order": "none"}, "notes_on_the_results": {"notes": ["Every transition is moved up by 0.94 eV, which makes the least direct gap 6.01 eV, as in HSE06. The band gap in HSE06 is 5.99 eV, and without phonons nothing is absorbed between the two.", "The transition across r²SCAN's least direct gap, at Γ, is allowed: its Kane energy 2|p|²/m is 2.34 eV, as a mean over polarisations (3.5 across c and 0.00 along c). That is summed over the 2 transitions within about 0.03 eV of the lowest.", "Some polarisation reaches 1 per μm at 6.05 eV, and at 6.39 eV all of them do, a spread of 0.34 eV. By axis, it is first reached at 6.05 eV across c and 6.39 eV along c.", "Up to 13 eV, the mean ε₂, smoothed, has peaks of 5.9 at 8.3 eV and 3.3 at 10.9 eV.", "The onsets share the error of HSE06's gap. In our tests on crystals other than halides to which it gave 4 to 6 eV, HSE06 missed 14 measured band gaps by 0.4 eV on average, nearly always too narrow, and 28 edges of absorption by as much, either way."]}, "run_times": {"this_property": ["HSE06 single point with band energies (14 atoms, 36 k-points, bands at 4 k-points): 20 s on 16 vCPUs (AMD EPYC).", "r²SCAN single point with independent-particle optics, 2 runs (14 atoms, 100 k-points): 10 s (1 k-point for the optics, 49 empty bands) and 7.1 min (67 empty bands) on 4 vCPUs (AMD EPYC).", "Together these used 35 vCPU-minutes."]}}